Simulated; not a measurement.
{"material": "amorphous Zr₅₇Hf₄₃ oxide", "nominal_atomic_percent": {"Hf": 14.33, "O": 66.67, "Zr": 19.0}, "how_its_cells_were_made": "The learned potential PET-MAD-S 1.6 cooled 6 melts of about 100 atoms (starting temperature 4000 to 4500 K) at 95 to 270 K/ps, with its pressure corrected to DFT's, to 45% of their starting temperature, and then to 300 K in a few ps. VASP, in r²SCAN+rVV10 without spin, then relaxed each glass's atoms and volume at 0 K. Springs kept the hot anions from pairing. So fast a quench leaves more disorder than a real glass has, and the composition may really crystallise or unmix.", "cell": "Number 3 of 6. One cell's values scatter about the glass's.", "atoms_in_the_cell": {"Hf": 15, "O": 68, "Zr": 19}, "structure": {"method": "A learned potential's quench, last relaxed in r²SCAN+rVV10 by our DFT code.", "cubic_cell_side_angstrom": 10.715, "positions_angstrom": {"Hf": [[1.75, 7.3, 9.65], [4.61, 4.55, 0.08], [5.13, 2.89, 8.03], [9.7, 7.19, 7.71], [1.67, 3.63, 4.71], [7.24, 8.28, 9.55], [6.0, 8.56, 4.83], [6.79, 6.42, 2.38], [7.93, 10.7, 7.42], [2.74, 2.1, 10.01], [0.22, 0.89, 5.85], [2.92, 8.21, 6.05], [4.57, 7.84, 0.58], [7.05, 9.8, 1.97], [8.48, 3.27, 7.06]], "O": [[9.21, 3.82, 9.01], [0.55, 0.95, 1.0], [9.94, 10.39, 4.48], [5.93, 9.4, 0.26], [1.92, 7.41, 4.45], [4.05, 9.09, 4.63], [7.51, 4.23, 5.59], [5.46, 2.56, 10.17], [9.14, 8.76, 10.16], [4.87, 7.33, 6.19], [8.26, 4.98, 3.02], [0.58, 8.43, 8.21], [10.38, 2.61, 6.95], [8.06, 2.88, 0.22], [3.56, 9.9, 7.01], [2.08, 1.7, 5.93], [8.35, 1.75, 3.48], [5.35, 5.67, 3.7], [3.24, 5.07, 4.83], [7.08, 2.23, 8.18], [5.27, 2.09, 6.03], [8.13, 8.12, 1.86], [0.87, 6.51, 0.73], [3.99, 1.24, 8.57], [5.91, 4.87, 9.14], [3.46, 0.63, 0.58], [6.49, 6.86, 0.23], [0.38, 1.99, 4.08], [9.01, 0.83, 9.42], [10.19, 6.95, 3.08], [6.03, 2.87, 3.44], [1.26, 0.81, 9.27], [5.67, 8.19, 2.64], [4.93, 4.55, 6.84], [6.56, 10.44, 8.93], [8.59, 0.24, 1.29], [3.28, 8.96, 10.03], [6.18, 1.12, 1.53], [3.05, 8.27, 1.87], [8.31, 1.44, 6.06], [7.4, 7.09, 4.41], [8.1, 6.51, 8.84], [0.99, 3.31, 9.9], [3.66, 6.34, 9.96], [6.46, 4.56, 1.17], [1.53, 9.81, 5.45], [0.27, 9.4, 2.39], [5.41, 8.02, 8.69], [7.25, 9.99, 3.9], [3.47, 2.7, 3.98], [9.55, 5.22, 6.87], [10.56, 4.62, 4.28], [0.35, 6.06, 8.85], [4.36, 6.01, 1.53], [9.95, 3.13, 1.75], [8.22, 8.7, 7.72], [3.49, 3.78, 9.08], [0.87, 8.94, 10.69], [9.86, 7.49, 5.72], [5.02, 0.51, 3.82], [3.46, 3.19, 1.02], [10.0, 10.51, 7.27], [9.11, 5.83, 0.73], [1.86, 4.84, 2.73], [2.64, 0.36, 3.03], [6.42, 10.16, 6.17], [1.69, 4.32, 6.57], [2.73, 7.01, 7.71]], "Zr": [[4.22, 1.67, 2.3], [7.7, 3.18, 2.26], [4.59, 6.24, 7.93], [0.51, 4.22, 8.06], [10.09, 0.82, 2.76], [3.38, 0.42, 5.04], [0.18, 8.55, 4.32], [6.75, 1.17, 4.69], [10.63, 5.09, 2.2], [10.11, 2.26, 10.54], [10.61, 10.11, 9.19], [6.96, 1.27, 10.35], [7.81, 5.0, 10.17], [10.05, 7.9, 1.12], [3.23, 6.26, 3.22], [5.01, 4.04, 4.87], [4.46, 9.96, 8.72], [8.9, 5.71, 4.9], [2.11, 10.0, 1.34]]}}, "density": {"method": "The volume that VASP's r²SCAN+rVV10 gave after the learned potential's quench.", "known_error": "It was 4% from the measured density (root mean square) in 45 oxide glasses and dense films.", "g_per_cm3": 7.42}, "thermal_conductivity": {"method": "Calculated by the harmonic theory of Allen and Feldman, in r²SCAN+rVV10 without spin, by our plane-wave PAW DFT code. That relaxed the cell's atoms again at its volume, to 0.003 eV/Å, and found its force constants by perturbation theory, at 500 eV and Γ. They were interpolated to 4×4×4 wavevectors, with the long-ranged forces of the Born charges. A mode's diffusivity sums its couplings to the others by the heat flux, and we gave that sum's delta function a Gaussian's standard deviation of 1.1 meV, which is four spacings of the lower half of the modes. The modes have Bose–Einstein statistics, and the structure is frozen at every temperature. Anharmonicity, the long free paths of sound waves, any electrons' heat and a film's interfaces are left out.", "known_error": "It usually reads low, and it failed its check on films. For about 55 bulk oxide glasses at room temperature, it gave a median 0.8 of the measured value, and 0.65 to 1.1 for eight in ten. About a quarter of those were measured as diffusivities, which we multiplied by our own heat capacities. For 19 oxide and nitride films the median was 0.8 too, but that range was 0.5 to 1.6, and it predicted the changes between one laboratory's films no better than assuming none. In–Zn and In–Ga–Zn oxides read 0.45 to 0.75, and no oxide of Hf or Zr could be checked. Other temperatures are nearly unchecked, and the cold values can be much lower still, as Si₃N₄'s was at 100 K.", "at_300_k_w_per_m_k": 0.96, "along_x_y_and_z_at_300_k_w_per_m_k": [0.931, 0.978, 0.972], "by_temperature_w_per_m_k": {"100 K": 0.45, "150 K": 0.642, "200 K": 0.785, "250 K": 0.888, "300 K": 0.96, "400 K": 1.05, "500 K": 1.1, "600 K": 1.13}}, "dielectric_response": {"method": "Perturbation theory in r²SCAN+rVV10 by our DFT code, on a shifted 2×2×2 mesh, with the ions' part from the harmonic modes at Γ. One soft mode can dominate that part in a cell.", "known_error": "These weren't themselves checked against measurements. In 356 oxide cells both constants were a median 2% above those of a method in VASP, whose static constant erred by about 25% against measured oxides. That one was 1.6 to 1.8 times too high for five of nine films with much La or Zr, and only 0.4 to 0.6 of the four highest measured constants, those of Nb₂O₅, SrTa₂O₆, LaLuO₃ and a bismuth borate.", "electronic_dielectric_constant": 4.7, "static_dielectric_constant": 24.0, "mean_born_charges_e": {"Hf": 5.04, "O": -2.56, "Zr": 5.18}}, "notes_on_the_results": {"remarks": ["1 of the 6 melts showed Bragg peaks at first, and ended amorphous only when cooled again, faster."]}, "run_times": ["r²SCAN+rVV10 relaxation, perturbation theory with a field and Allen–Feldman sums in our DFT code (102 atoms): 805 s on 16 vCPUs (AMD EPYC)."]}